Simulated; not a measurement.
{"material": "amorphous Si₄O₅N₂", "defect": "interstitial H", "method": "These results are calculated by density functional theory, in the hybrid HSE06 unless a key names another functional. The film is modelled by 6 periodic cells, with no surface, which were chosen from 32 for a low energy, a wide gap and few dangling bonds. First learned NEP potentials quenched them from the melt at about 4 K/ps and a chosen density, with springs against gas molecules, and the learned PET-MAD-S 1.6 annealed those. r²SCAN then aged each by keeping whichever of over 100 local disturbances lowered it, and r²SCAN+rVV10 relaxed it to zero stress. Plain r²SCAN then relaxed its atoms once more. Each site is a random hollow of a cell. The film only relaxes about the defect, and isn't melted or annealed with it, so an impurity that was there during growth may be bonded otherwise. The search can move the defect by a bond or more, and to another place at each charge. Our plane-wave PAW DFT code relaxed each charge at fixed volume and spin, first in r²SCAN (500 eV) from distorted starts and from the neighbouring charges' structures, and then in HSE06 (450 eV) from the best of those, at the k-point (¼, ¼, ¼), with Γ too for the band edges. Spin–orbit coupling and zero-point motion are left out. Charged cells have Kumagai and Oba's correction, and vertical levels that of Gake et al., both in our own code, with the film's dielectric constants from perturbation theory in r²SCAN, at Γ in one to three of its cells.", "known_error": "In our tests, mostly on vacancies, H and main-group guests in oxides and nitrides, a site's thermodynamic level in HSE06 moved by 0.05 eV in VASP at the same structures (root mean square), by 0.2 in a cell four times as large, and by 0.2 with 60% more starts, which moved a mean of six sites by 0.1. Most hardly moved, and a few by 1 eV or more. Those starts moved HSE06's vertical levels by 0.4 eV, and formation energies in both HSE06 and r²SCAN by 0.2, apart from two sites in Si₃N₄. Where we compared them, HSE06's gaps of such cells lay from about 1.5 eV under measured ones (SiO₂ and AlN) to about 1 over (Nb₂O₅), so whether a level near an edge is in a real film's gap isn't settled.", "check_against_measurements": "We found no measured level of an identified defect in an amorphous nitride. In HSE06, eleven vertical levels in amorphous oxides were 0.9 eV from measured absorption, photoemission and detrapping energies (root mean square), which misses our bar of 0.6, though an absorption also has the attraction that these leave out. The error in a change was 1.2 eV, against 2.1 for predicting none. HSE06's thermodynamic levels in two silicate glasses failed against redox potentials in melts: under 80% of pairs were in order, and changes were worse than predicting none. A melt compensates each charge and these cells don't, and the errors follow the defect's charge, by about 1 eV for each unit.", "warnings": ["Some of these results are doubtful; see the notes after them."], "definitions": "A level is the Fermi level at which two relaxed charges are equal in energy, whatever barrier lies between them. A vertical level keeps the atoms of its first charge, and has no attraction between electron and hole. Each method's edges are its own highest filled and lowest empty levels of the same cell with nothing added. They can be tail states, and they and the film's own traps can lie on the miscoordinated atoms that a fast quench leaves. U is the level at which a charge gains an electron less that at which it loses one. It is given only at sites where every carrier is on or beside the defect, so its mean needn't be the difference of the mean levels. A carrier counts as spread if under about half of it lies in a sphere of 15 atoms' volume. So small a cell can't hold a shallow, hydrogen-like state. A state with no unpaired electron is spin-restricted. Each method has its own state of each charge, which is the lowest that it found, except that one with a spread carrier has to be 0.7 eV lower to count, and one with a carrier trapped elsewhere 0.5 eV. Charges that weren't tried can be lower, as the film itself can trap further carriers. A bond is any contact within 0.45 Å of the covalent radii's sum that no third atom bridges at over 80°. Formation energies have the Fermi level at the method's own valence edge, and exchange atoms with H₂ molecules. They leave out what the glass itself gained, where undoing the defect shows a gain. An atom's spin or share is that in its Voronoi cell.", "charges_tried": ["+1", "0", "−1"], "site": "5 of 6", "place_angstrom": [9.2, 9.39, 5.41], "the_host_cells_atoms_by_number_of_bonds_in_r2scan": {"N": {"2": 1, "3": 19}, "O": {"2": 49, "3": 1}, "Si": {"4": 40}}, "structure_before_relaxing_made_from_the_r2scan_host": {"lattice_angstrom": [[11.436, -0.091, 0.064], [-0.092, 11.406, 0.148], [0.065, 0.148, 11.152]], "positions_angstrom": {"N1": [10.45, 8.49, 7.92], "N2": [9.74, 11.21, 1.17], "N3": [2.96, 6.52, 1.05], "N4": [5.6, 7.33, 1.32], "N5": [2.16, 5.39, 9.82], "N6": [3.51, 3.82, 0.92], "N7": [4.33, 5.38, 3.16], "N8": [11.22, 1.05, 9.98], "N9": [2.45, 9.31, 1.1], "N10": [0.33, 5.61, 5.06], "N11": [7.03, 7.51, 9.93], "N12": [4.31, 1.19, 1.29], "N13": [8.2, 6.93, 7.5], "N14": [7.2, 0.73, 1.1], "N15": [5.28, 9.98, 1.99], "N16": [6.26, 11.31, 6.02], "N17": [2.19, 2.65, 9.19], "N18": [9.1, 6.66, 4.91], "N19": [1.09, 6.95, 7.54], "N20": [9.8, 6.37, 9.81], "O21": [4.19, 5.6, 5.84], "O22": [6.23, 3.07, 0.58], "O23": [2.22, 8.06, 9.94], "O24": [4.86, 5.73, 10.52], "O25": [0.94, 4.33, 7.57], "O26": [7.29, 8.11, 3.23], "O27": [6.69, 2.39, 7.07], "O28": [11.41, 8.08, 5.4], "O29": [8.11, 5.45, 2.86], "O30": [5.93, 6.0, 7.82], "O31": [3.61, 6.83, 8.09], "O32": [10.62, 11.05, 7.28], "O33": [7.74, 1.95, 4.75], "O34": [1.38, 9.65, 6.94], "O35": [5.77, 0.77, 3.4], "O36": [5.89, 3.79, 4.95], "O37": [8.21, 4.31, 6.11], "O38": [3.22, 10.98, 3.24], "O39": [0.96, 0.05, 1.4], "O40": [11.27, 3.72, 9.96], "O41": [10.38, 4.05, 3.48], "O42": [2.35, 0.18, 10.29], "O43": [8.47, 3.08, 1.95], "O44": [10.83, 7.11, 2.96], "O45": [11.01, 2.24, 1.1], "O46": [3.73, 8.16, 3.11], "O47": [1.71, 4.38, 3.02], "O48": [0.44, 7.33, 0.61], "O49": [10.23, 5.76, 7.17], "O50": [0.22, 10.03, 10.8], "O51": [4.71, 2.51, 9.94], "O52": [1.6, 0.58, 7.84], "O53": [6.08, 8.7, 7.55], "O54": [3.87, 2.71, 3.37], "O55": [4.31, 1.54, 7.54], "O56": [10.2, 5.16, 1.26], "O57": [7.99, 11.05, 3.52], "O58": [0.58, 2.87, 4.9], "O59": [8.27, 10.01, 7.29], "O60": [7.67, 9.54, 1.24], "O61": [1.11, 0.33, 5.26], "O62": [4.05, 4.14, 7.96], "O63": [9.16, 7.47, 0.86], "O64": [9.38, 10.39, 9.61], "O65": [6.46, 6.28, 4.73], "O66": [7.49, 5.68, 11.44], "O67": [6.15, 11.28, 8.44], "O68": [10.83, 0.9, 3.4], "O69": [8.9, 2.52, 10.7], "O70": [1.83, 1.58, 3.05], "Si71": [0.71, 1.43, 4.19], "Si72": [5.82, 1.01, 7.18], "Si73": [3.29, 4.06, 2.65], "Si74": [7.16, 3.13, 5.7], "Si75": [1.98, 7.77, 0.42], "Si76": [6.14, 6.56, 11.08], "Si77": [6.46, 8.71, 1.93], "Si78": [10.53, 6.76, 1.38], "Si79": [0.43, 4.24, 4.03], "Si80": [8.2, 10.95, 1.85], "Si81": [5.21, 5.24, 4.64], "Si82": [10.77, 6.86, 4.54], "Si83": [9.67, 10.0, 8.05], "Si84": [0.43, 5.59, 6.76], "Si85": [7.76, 6.69, 3.84], "Si86": [3.83, 2.69, 8.61], "Si87": [10.4, 10.98, 10.72], "Si88": [9.7, 7.01, 8.34], "Si89": [2.21, 6.85, 8.86], "Si90": [10.54, 2.49, 10.7], "Si91": [0.77, 11.15, 6.87], "Si92": [4.67, 2.62, 0.38], "Si93": [5.69, 0.29, 1.81], "Si94": [3.62, 9.64, 2.38], "Si95": [8.71, 5.83, 6.33], "Si96": [0.4, 8.38, 6.9], "Si97": [3.38, 1.22, 2.77], "Si98": [1.27, 4.06, 9.17], "Si99": [7.68, 2.35, 0.74], "Si100": [6.68, 10.19, 7.3], "Si101": [4.44, 5.62, 7.44], "Si102": [7.05, 0.5, 4.37], "Si103": [8.53, 6.79, 10.74], "Si104": [6.75, 7.35, 8.24], "Si105": [4.18, 6.84, 2.22], "Si106": [1.48, 10.52, 0.4], "Si107": [1.43, 1.13, 9.33], "Si108": [9.27, 4.42, 2.36], "Si109": [3.35, 5.38, 11.11], "Si110": [11.04, 0.76, 1.8], "H111": [9.2, 9.39, 5.41]}}, "gap_in_hse06_ev": 5.08, "gap_in_r2scan_ev": 4.14, "levels": [{"charges": "+1/0", "above_valence_edge_in_hse06_ev": 2.97, "below_conduction_edge_in_hse06_ev": 2.12, "above_valence_edge_in_r2scan_ev": 2.25}, {"charges": "0/−1", "above_valence_edge_in_hse06_ev": 1.08, "below_conduction_edge_in_hse06_ev": 4.0, "above_valence_edge_in_r2scan_ev": 0.42}, {"charges": "+1/−1", "above_valence_edge_in_hse06_ev": 2.02, "below_conduction_edge_in_hse06_ev": 3.06, "above_valence_edge_in_r2scan_ev": 1.34}], "vertical_levels": [{"from_charge": "0", "to_charge": "+1", "above_valence_edge_in_hse06_ev": 0.07, "below_conduction_edge_in_hse06_ev": 5.02}, {"from_charge": "0", "to_charge": "−1", "above_valence_edge_in_hse06_ev": 4.61, "below_conduction_edge_in_hse06_ev": 0.47}], "u_by_charge_in_hse06_ev": {"0": -1.89}, "states_in_hse06": [{"charge": "+1", "unpaired_electrons": 0, "carriers": "on or beside the defect", "lowest_of_the_charges_tried_at_fermi_levels": "below 2.02 eV", "formation_energy_in_hse06_ev": -1.46, "formation_energy_in_r2scan_ev": -0.75, "correction_included_in_hse06_ev": 0.38, "bonds_of_the_added_H": "N at 1.02 Å", "unpaired_electrons_tried_in_either_method": [0], "starts": {"HSE06": 1, "r²SCAN": 21}, "largest_force_ev_per_angstrom": 0.017, "relaxed_positions_of_atoms_that_moved_over_0.15_angstrom": {"N13": [8.19, 7.09, 7.38], "N20": [9.65, 6.25, 9.71], "H111": [8.28, 7.91, 6.77]}}, {"charge": "0", "unpaired_electrons": 1, "carriers": "on or beside the defect", "formation_energy_in_hse06_ev": 1.51, "formation_energy_in_r2scan_ev": 1.5, "bonds_of_the_added_H": "O at 0.97 Å", "atoms_with_most_spin": [{"atom": "Si80", "spin": 0.42, "from_the_added_atom_angstrom": 2.3, "bonds": "O at 1.63, N at 1.69, N at 1.72 Å"}, {"atom": "H111", "spin": 0.23}], "unpaired_electrons_tried_in_either_method": [1], "starts": {"HSE06": 1, "r²SCAN": 30}, "largest_force_ev_per_angstrom": 0.014, "relaxed_positions_of_atoms_that_moved_over_0.15_angstrom": {"N2": [9.82, 11.1, 0.9], "N8": [11.28, 1.07, 9.84], "N16": [6.02, 11.42, 6.3], "O21": [4.18, 5.77, 5.84], "O26": [7.41, 8.12, 3.06], "O27": [6.59, 2.52, 7.29], "O32": [10.62, 11.07, 7.12], "O33": [7.61, 2.01, 5.0], "O35": [5.96, 0.67, 3.48], "O36": [5.81, 3.89, 5.1], "O37": [8.12, 4.4, 6.21], "O39": [1.01, -0.02, 1.25], "O42": [2.45, 0.23, 10.16], "O50": [0.39, 10.03, 10.56], "O51": [4.7, 2.66, 10.0], "O53": [6.02, 8.8, 7.73], "O55": [4.24, 1.58, 7.71], "O57": [8.04, 10.84, 4.64], "O58": [0.52, 2.76, 4.81], "O60": [7.54, 9.42, 0.8], "O61": [1.15, 0.26, 5.13], "O64": [9.46, 10.4, 9.48], "O67": [6.19, 11.39, 8.69], "O68": [10.85, 0.74, 3.25], "Si71": [0.7, 1.34, 4.06], "Si72": [5.76, 1.11, 7.45], "Si74": [7.05, 3.22, 5.89], "Si80": [8.26, 10.73, 1.42], "Si83": [9.65, 10.03, 7.9], "Si87": [10.55, 10.95, 10.5], "Si93": [5.81, 0.26, 1.9], "Si100": [6.6, 10.3, 7.51], "Si102": [6.97, 0.51, 4.75], "Si106": [1.59, 10.51, 0.24], "Si110": [11.06, 0.64, 1.65], "H111": [8.33, 10.65, 3.74]}}, {"charge": "−1", "unpaired_electrons": 0, "lowest_of_the_charges_tried_at_fermi_levels": "above 2.02 eV", "formation_energy_in_hse06_ev": 2.59, "formation_energy_in_r2scan_ev": 1.92, "correction_included_in_hse06_ev": 0.31, "bonds_of_the_added_H": "Si at 1.47 Å", "unpaired_electrons_tried_in_either_method": [0], "starts": {"HSE06": 1, "r²SCAN": 15}, "largest_force_ev_per_angstrom": 0.017, "relaxed_positions_of_atoms_that_moved_over_0.15_angstrom": {"N2": [9.9, 11.18, 0.95], "N7": [4.23, 5.51, 3.23], "N8": [11.29, 1.09, 9.83], "N12": [4.65, 1.3, 1.7], "N14": [7.36, 0.65, 1.12], "N15": [5.31, 9.92, 1.76], "N16": [5.97, 11.35, 6.46], "O21": [4.06, 5.85, 5.92], "O27": [6.63, 2.47, 7.38], "O33": [7.07, 1.99, 4.91], "O35": [4.46, 1.05, 4.62], "O36": [5.63, 4.01, 5.34], "O39": [1.11, 0.11, 1.25], "O42": [2.46, 0.22, 10.15], "O50": [0.37, 10.07, 10.61], "O51": [4.67, 2.58, 10.18], "O53": [6.06, 8.76, 7.79], "O54": [3.84, 2.97, 3.46], "O55": [4.31, 1.53, 7.91], "O57": [6.35, 11.35, 3.61], "O60": [7.68, 9.45, 0.98], "O67": [6.35, 11.35, 8.82], "O68": [10.94, 0.86, 3.25], "O70": [2.02, 1.5, 3.15], "Si72": [5.83, 1.06, 7.62], "Si74": [6.88, 3.21, 5.95], "Si80": [8.39, 10.78, 1.6], "Si81": [5.06, 5.39, 4.73], "Si86": [3.85, 2.79, 8.82], "Si87": [10.54, 10.99, 10.54], "Si92": [4.78, 2.65, 0.63], "Si93": [5.91, 0.15, 1.91], "Si97": [3.64, 1.26, 3.2], "Si100": [6.65, 10.26, 7.58], "Si102": [6.02, 0.7, 4.8], "Si106": [1.6, 10.54, 0.26], "Si110": [11.15, 0.73, 1.65], "H111": [8.63, 10.57, 3.03]}}], "notes_on_the_results": {"warnings": ["HSE06 often shares a hole between two O in silica, as at five of our six sites of Al there, where spin resonance finds it on one."]}}